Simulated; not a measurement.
{"formula": "Cs2Pb2ICl5", "space_group": "Amm2", "property": "spin–orbit splittings at the band edges", "method": {"name": "r²SCAN with spin–orbit coupling", "program": "dft", "known_error": "In our tests on 11 semiconductors with no atom heavier than tellurium, r²SCAN's split-off energies were typically 5% under the measured ones (in Carrier and Wei, arXiv:cond-mat/0403409), while its gaps are usually too narrow, and its spin splittings have had only one test against measurement (Sakano et al., arXiv:1205.3005)."}, "notes": ["The bands, and so the gap, were made self-consistent with spin–orbit coupling, with no atom moved.", "Coordinates of k are in the reciprocal axes of the conventional cell.", "The remaining notes are on the crystal's structure and ground state.", "Without spin–orbit coupling, the gap in r²SCAN+rVV10 of a halide of Tl or Pb is typically about 10% too narrow.", "With spin–orbit coupling a gap in r²SCAN+rVV10 is usually too narrow, so it needn't be nearer the real one than the gap without."], "caution": "Some of these results are doubtful; see the notes after them.", "values": {"r²SCAN_gap_without_the_coupling_eV": 2.44, "r²SCAN_gap_with_the_coupling_eV": 1.3, "valence_top_at": "near k = (0.5, 0.02, 0)", "conduction_bottom_at": "near k = (0.48, 0, 0)", "valence_spin_splitting_meV": 9, "valence_spin_splitting_coefficient_α_eV_Å": 0.41, "conduction_spin_splitting_meV": 31, "conduction_spin_splitting_coefficient_α_eV_Å": 0.69}, "structure": {"cell": {"a": 5.687, "b": 11.85, "c": 11.07}, "sites": [["Cs", "2a", 0, 0, 0], ["Cs", "2a", 0, 0, 0.4677], ["Pb", "4e", 0.5, 0.2366, 0.2214], ["I", "2b", 0.5, 0, 0.7701], ["Cl", "2b", 0.5, 0, 0.1794], ["Cl", "4d", 0, 0.222, 0.2222], ["Cl", "4e", 0.5, 0.1935, 0.4705]], "relaxed_in": "r²SCAN+rVV10", "starting_structure": "a calculated one, made by putting other elements into a structure from the Materials Project or the Crystallography Open Database and relaxing it with the learned potential PET-OMat"}, "ground_state": {"method": "r²SCAN+rVV10", "program": "dft", "energy_above_hull_meV_per_atom": 32, "magnetic_order": "none"}, "notes_on_the_results": {"notes": ["r²SCAN's gap with the coupling, 1.30 eV, is well under HSE06's, 2.75, which can make the spin splittings many times too large.", "Without the coupling, the conduction edge at the zone-boundary point k = (0.5, 0, 0) has three levels within 231 meV. With it, the second pair of levels there lies 1.41 eV higher than the first, and the third 1.68 eV higher. The closest fit to one threefold level has a split-off energy of 1.54 eV. That doesn't count as a value, since without the coupling another level lies 924 meV higher, and the coupling here may be strong enough to mingle the two.", "Without the coupling, the valence edge isn't a threefold level that lies clear of the other bands, so it gets no split-off energy.", "Spins at the valence edge: the band's two branches lie 9.0 meV apart. The edge lies 0.011 Å⁻¹ from the zone-boundary point k = (0.5, 0, 0), where time reversal makes them meet, and 1.5 meV higher than the band there. Near that point they part by 2αk, with a linear coefficient α of 0.41 eV Å along [0 1 0], 0.25 along [1 0 0], and next to nothing at right angles to both. The spins circle round the point at right angles to k, in Rashba's pattern. Their component along any one axis makes up at most 74% of their squared length, with each direction of k weighted by its splitting squared. Rashba's pattern makes up 94% of the spins' squared length, with the same weights.", "Spins at the conduction edge: the band's two branches lie 31 meV apart. The edge lies 0.023 Å⁻¹ from the zone-boundary point k = (0.5, 0, 0), where time reversal makes them meet, and 7.2 meV lower than the band there. Near that point they part by 2αk, with a linear coefficient α of 0.69 eV Å along [1 0 0], 0.42 along [0 1 0], and next to nothing at right angles to both. The spins circle round the point at right angles to k, in Rashba's pattern. Their component along any one axis makes up at most 51% of their squared length, with each direction of k weighted by its splitting squared. Rashba's pattern makes up 100% of the spins' squared length, with the same weights."]}, "run_times": {"this_property": ["r²SCAN single point, 2 runs (10 atoms): 13 s (24 k-points) and 25 s (120 k-points) on 4 vCPUs (Intel Xeon).", "r²SCAN single point with band energies, 4 runs (10 atoms, 24 k-points): from 14 s (bands at 11 k-points) to 28 s (bands at 49 k-points) on 4 vCPUs (Intel Xeon), summing to 75 s.", "r²SCAN+SOC single point with band energies (10 atoms, 24 k-points, with a search for the band edges over many further k-points): 46 s on 16 vCPUs (Intel Xeon).", "Together these used 20 vCPU-minutes."]}}